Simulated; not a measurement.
{"formula": "MnInTaO6", "space_group": "P4_2nm", "property": "orbital make-up of the electronic states", "method": {"name": "r²SCAN+U (U = 1.7 eV on Mn), with Löwdin's projections of the states", "program": "our DFT code", "known_error": "In our tests on eleven compounds of Cr to Ni, VASP's U, which acts on other orbitals than our DFT code's, gave the d states 1 to 9 points more of the valence edge, in one made the lowest empty state another band's, and moved the d states' centre up by up to 0.4 eV and the anion's p down by up to 0.6 in the five where those were compared, while another choice of orbitals often changes a share by 10 to 60% of itself."}, "notes": ["Our DFT code projects the states on free atoms' orbitals, made orthogonal by Löwdin's method, and our own script averages over energy, so counts and shares are approximate.", "A shell's centre is the mean energy of the middle 80% of its filled states, over all its element's atoms, and its marks are the means around their 10% and 90% points. Its count includes its share of the bonds, so a formally empty shell has one too.", "What a shell has below the lowest energy that is counted, as in the 2s bands of N, O and F, is left out, so its count can be short.", "Energies are from the valence-band top, and states are counted down to −12 eV, or −17 for In 5s. A shell may have gaps between its marks, so its centre is a mean and needn't be a level. Weight in a distant band can pull a mark far out, and the centre too.", "The U lowers the filled states of the shell that it acts on and raises the empty ones, so these figures depend on its size.", "The shares of the highest filled and the lowest empty state are means over any states that are degenerate with them. Those within 0.3 eV can differ, since a flatter band nearby can outweigh that state.", "The rest of the states lies in shells that aren't named, such as most elements' outer s, or in no orbital, as between the atoms. Most metals' empty p shells aren't projected on, so their neighbours' counts and shares take in part of that weight.", "These states are calculated without spin–orbit coupling, which would split In 5p and Ta 5d.", "The remaining notes are on the crystal's structure and ground state.", "In our tests on oxides, the gap in r²SCAN with a U missed measured ones by 0.5 eV on average, and was about as often too wide as too narrow.", "r²SCAN+U can choose the wrong magnetic order, or give one to a crystal that really has none."], "values": {"filled_shells": {"Mn 3d": {"electrons_per_atom": 4.7, "centre_eV": -4.22, "lower_mark_eV": -5.9, "upper_mark_eV": -1.6}, "In 5s": {"electrons_per_atom": 0.5, "centre_eV": -5.53, "lower_mark_eV": -6.7, "upper_mark_eV": -2.8}, "In 5p": {"electrons_per_atom": 0.7, "centre_eV": -3.91, "lower_mark_eV": -5.8, "upper_mark_eV": -1.6}, "Ta 5d": {"electrons_per_atom": 2.3, "centre_eV": -4.08, "lower_mark_eV": -6.0, "upper_mark_eV": -1.9}, "O 2p": {"electrons_per_atom": 4.9, "centre_eV": -2.81, "lower_mark_eV": -5.4, "upper_mark_eV": -0.8}}, "shares_within_0.3_eV_of_the_valence_band_top_percent": {"O 2p": 98, "Mn 3d": 1, "the rest": 1}, "shares_within_0.3_eV_of_the_conduction_band_bottom_percent": {"Mn 3d": 50, "O 2p": 31, "Ta 5d": 9, "In 5s": 1, "In 5p": 1, "the rest": 9}, "shares_of_the_highest_filled_state_percent": {"O 2p": 99}, "shares_of_the_lowest_empty_state_percent": {"Mn 3d": 49, "O 2p": 30, "Ta 5d": 13, "the rest": 8}}, "structure": {"cell": {"a": 4.682, "c": 9.207}, "sites": [["Mn", "2a", 0, 0, 0], ["In", "2a", 0, 0, 0.3323], ["Ta", "2a", 0, 0, 0.6637], ["O", "4c", 0.1802, 0.1802, 0.8382], ["O", "4c", 0.1996, 0.1996, 0.1505], ["O", "4c", 0.2125, 0.2125, 0.5139]], "relaxed_in": "r²SCAN+U (U = 1.7 eV on Mn)", "starting_structure": "a calculated one from the Alexandria database"}, "ground_state": {"method": "r²SCAN+U", "program": "our DFT code", "energy_above_hull_meV_per_atom": 62, "magnetic_order": "antiferromagnetic"}, "run_times": {"this_property": ["Our DFT code, r²SCAN+U single point with density of states (36 atoms, 4×4×4 k-mesh, 9×9×9 k-mesh for the density of states, spin-polarised): 1.9 min on 16 vCPUs (AMD EPYC)."]}}